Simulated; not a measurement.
{"formula": "SnO2", "space_group": "P4_2/mnm", "property": "point defect", "of": {"defect": "S on O's site"}, "method": {"name": "HSE06 supercell at one k-point, with the atoms held where r²SCAN left them after a search in PBEsol, and corrected for its size", "program": "VASP 6.6.1, with our DFT code for the band gap and the permittivities, and pydefect 0.10.1 for the correction", "known_error": "This sort of defect wasn't checked systematically, but donors' levels deeper than 0.1 eV were 0.3 eV from measured ones on average, and anion vacancies' 0.5 eV."}, "notes": ["Charges from +2 to −2 were calculated, in a supercell of 72 atoms whose images lie 9.5 Å apart. There, at one mean-value k-point, away from Γ, VASP relaxed 13 defect structures with PBEsol, and then, with r²SCAN, the best at each charge that the defect held. A relaxation stops, often at its first step in the second functional, once it is predicted to gain under 4 meV more in the first or 8 meV in the second, and that gain is counted. One that runs out of steps may have up to 50 meV left. The size correction (after Kumagai and Oba) uses a static permittivity of 9.6 to 11.9 by axis.", "An electron that might trap itself beside it wasn't sought. Only the nearest neighbours are listed, so longer bonds may be left out.", "The remaining notes are on the crystal's structure and ground state.", "The gap of an oxide of Zn, Cd, In or tetravalent Sn in r²SCAN is often half the real one."], "caution": "Some of these results are doubtful; see the notes after them.", "values": {"host_band_gap_eV": 2.84, "stable_charges": [1, 0], "transition_levels": [{"charges": "+1/0", "above_valence_band_eV": 0.93, "below_conduction_band_eV": 1.91}]}, "structure": {"cell": {"a": 4.76, "c": 3.201}, "sites": [["Sn", "2a", 0, 0, 0], ["O", "4f", 0.3059, 0.3059, 0]], "relaxed_in": "r²SCAN", "starting_structure": "a calculated one from the Materials Project"}, "ground_state": {"method": "r²SCAN", "program": "our DFT code", "energy_above_hull_meV_per_atom": 0, "magnetic_order": "none"}, "notes_on_the_results": {"notes": ["VASP then ran HSE06 on two of the defect's structures and on the perfect cell, with the atoms held. Those are the states that were stable in r²SCAN or might become so, and the hybrid hasn't tested any other charge. The valence-band top is the perfect cell's highest level, moved by r²SCAN's step from its k-point to the true top, and the gap of 2.8 eV is HSE06's by our DFT code. These values leave out spin–orbit coupling, which hardly changes the ground state's gap.", "As the Fermi level rises through the gap, the defect's charge goes from +1 to 0. (+1/0) lies 0.93 eV above the valence-band top and 1.91 eV below the conduction-band bottom. No negative state was found to be stable in the gap.", "Counting from the valence-band top, the study from r²SCAN's energies, in the same gap, has (+1/0) at 1.13 eV.", "At a charge of 0, it has 3 Sn at 2.29 to 2.34 Å, where O had 3 Sn at 2.06 Å, and lies 0.5 Å off the site. At a charge of +1, with one unpaired electron and 62% of the atoms' spin on one S, it has 3 Sn at 2.33 to 2.39 Å and 5 O at 2.78 to 2.83 Å, where O had 3 Sn at 2.06 Å and 5 O at 2.61 to 2.92 Å, and lies 0.4 Å off the site.", "HSE06 often makes so wide a gap too narrow, by a few tenths of an eV or, in the widest, by over 2 eV, so levels may lie further from one edge or both than is given, and one just inside the true gap may be missed.", "The remaining notes are on the crystal's structure and ground state.", "The crystal's relaxation began in space group Pnnm with 6 atoms in the primitive cell, and ended within 0.03 Å of the higher symmetry of space group P4_2/mnm."]}, "run_times": {"this_property": ["Our DFT code, r²SCAN single point (6 atoms, 175 k-points): 5 s on 4 vCPUs (AMD EPYC).", "Our DFT code, HSE06 single point (6 atoms, 175 k-points): 10 s on 16 vCPUs (AMD EPYC).", "Our DFT code, r²SCAN single point with band energies (6 atoms, 250 k-points, bands at 4 k-points): 5 s on 4 vCPUs (AMD EPYC).", "Our DFT code, r²SCAN DFPT Γ-point phonons, permittivity and Born charges with their ground state (6 atoms, 192 k-points, further k-points of its own for the field's response): 42 s on 4 vCPUs (AMD EPYC).", "pydefect, finite-size charge corrections, 15 runs: 2 to 3 s each on 4 vCPUs, summing to 32 s.", "Its runs, timed or not, include those on the perfect crystal, and the semilocal search for the defect's structures."]}}